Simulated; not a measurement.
{"formula": "La6MnBi2", "space_group": "P-62m", "property": "relaxed structure and formation energy", "method": {"name": "r²SCAN+rVV10", "program": "our DFT code"}, "notes": ["A learned potential took the relaxation's first steps, and DFT finished it. No distortion of lower symmetry was looked for, except any that an order of spins or orbitals brings, so the crystal may be unstable against one.", "The hull is built from a list of measured and predicted phases of these elements, in the same method. Most of those were relaxed by a learned potential and then loosely by DFT, which in a few left the potential's cell as it was.", "In our tests the cohesive energies of 22 transition metals missed by 0.4 eV per atom on average, and a compound carries its elements' errors in proportion.", "Without spin–orbit coupling, which lowers free atoms of Tl, Pb, Bi and Po, the cohesive energy is too high.", "The states at the Fermi level are averaged over about 0.1 eV.", "A label such as La1 counts that element's sites, in the structure's order.", "Our list of phases has no other structure of this formula, so none was compared.", "r²SCAN+rVV10 can give a metal moments that are too large, or that the real one lacks, and can choose the wrong order."], "structure": {"cell": {"a": 8.745, "c": 4.593}, "sites": [["La", "3f", 0.4104, 0, 0], ["La", "3g", 0.7602, 0, 0.5], ["Mn", "1a", 0, 0, 0], ["Bi", "2d", "1/3", "2/3", 0.5]], "relaxed_in": "r²SCAN+rVV10", "before_relaxation": {"source": "a calculated one from the Alexandria database", "space_group": "P-62m", "cell": {"a": 8.768, "c": 4.468}, "sites": [["La", "3f", 0.4095, 0, 0], ["La", "3g", 0.7651, 0, 0.5], ["Mn", "1a", 0, 0, 0], ["Bi", "2d", "1/3", "2/3", 0.5]]}}, "values": {"formation_energy_eV_per_atom": -0.597, "energy_above_hull_meV_per_atom": 24, "cohesive_energy_eV_per_atom": 4.37, "band_gap_eV": 0.0, "states_at_fermi_level_per_eV_per_atom": 0.66, "unenhanced_sommerfeld_coefficient_mJ_per_K2_per_mol_of_atoms": 1.56, "density_g_per_cm3": 7.13, "volume_Å3_per_atom": 33.79, "magnetic_order": "ferrimagnetic", "kind_of_order_is_decided_in_this_method": true, "net_moment_μB_per_formula_unit": 1.37, "formation_energy_with_spin_orbit_eV_per_atom": -0.587, "band_gap_with_spin_orbit_eV": 0.0, "states_at_fermi_level_with_spin_orbit_per_eV_per_atom": 0.66, "dimensions_of_bonding": 3, "is_polar": false, "nearest_neighbours_Å": {"La–Mn": 3.11, "La–Bi": 3.4}, "neighbours": {"La1": "4 Bi at 3.50 Å, 1 Mn at 3.59 Å and 6 La (2 at 3.82 and 4 at 3.88 Å)", "La2": "2 Mn at 3.11 Å, 2 Bi at 3.40 Å and 8 La (2 at 3.63, 2 at 3.82 and 4 at 3.88 Å)", "Mn": "9 La (6 at 3.11 and 3 at 3.59 Å)", "Bi": "9 La (3 at 3.40 and 6 at 3.50 Å)"}, "lowest_mixture_of_other_formulas": [{"formula": "La2Bi", "space_group": "I4/mmm", "share_of_atoms": 0.667, "formation_energy_eV_per_atom": -0.93, "structure_is_from": "the Materials Project"}, {"formula": "La", "share_of_atoms": 0.2}, {"formula": "LaMn5", "space_group": "Amm2", "share_of_atoms": 0.133, "formation_energy_eV_per_atom": -0.013, "structure_is_by_analogy": true}], "energy_above_that_mixture_meV_per_atom": 24}, "notes_on_the_results": {"notes": ["The values with spin–orbit coupling rest on a further run, with no atom moved and the spins started along c. All the others leave it out. In our tests on six compounds, our DFT code and VASP differed by 0.01 eV per atom on average in the coupling's effect on the formation energy. The coupling's change in the states at the Fermi level is only rough, above all near a band's edge, since its tetrahedra aren't corrected for the bands' curvature. The states vary steeply with energy near the Fermi level, so their average can be far from the density at that level itself.", "The formation energy is relative to double hcp La, antiferromagnetic δ-Mn (lower in r²SCAN+rVV10 than its usual form) and rhombohedral Bi.", "The relaxed crystal is itself among the listed phases, one built by analogy with a form of Y₆MnBi₂."], "on_the_method": {"known_error": "On compounds with a large volume per atom in our tests, it missed measured formation enthalpies by 0.06 eV per atom and volumes by 1.7% on average. Its competing phases and elements may have used any of our builds. Put on one zero, their energies agreed within 0.13 meV per atom in nine of ten, but about one magnetic run in fifty ended in another state."}}, "run_times": {"relaxation_and_ground_state": ["The learned potential PET-OMat, first guess at the structure, which DFT may not use (9 atoms): 7 s on 4 vCPUs (AMD EPYC).", "Our DFT code, r²SCAN+rVV10 single point, 2 runs (9 atoms, spin-polarised): 1.7 min (54 k-points) and 2.0 min (225 k-points, light settings) on 4 vCPUs (AMD EPYC).", "Our DFT code, r²SCAN+rVV10 relaxation, 3 runs (spin-polarised): from 36 s (9 atoms, 225 k-points, 6 steps) to 89 s (18 atoms, 72 k-points, 5 steps) on 16 vCPUs (AMD EPYC), summing to 3.5 min.", "Our DFT code, r²SCAN+rVV10 single point (9 atoms, 225 k-points, spin-polarised, light settings): 44 s on 4 vCPUs (AMD EPYC).", "Our DFT code, r²SCAN+rVV10 single point, 12 runs (spin-polarised): from 15 s (9 atoms, 324 k-points, light settings) to 3.9 min (36 atoms, 132 k-points) on 16 vCPUs (AMD EPYC), summing to 14 min.", "Our DFT code, r²SCAN+rVV10 single point with band energies (9 atoms, 528 k-points, bands at 88 k-points, spin-polarised): 45 s on 16 vCPUs (AMD EPYC).", "Our DFT code, r²SCAN+rVV10 single point with density of states (9 atoms, 112 k-points, 896-point k-mesh for the density of states, spin-polarised): 25 s on 16 vCPUs (AMD EPYC).", "Our DFT code, r²SCAN+rVV10+SOC single point with density of states (9 atoms, 112 k-points, 896-point k-mesh for the density of states): 78 s on 16 vCPUs (AMD EPYC).", "Together these used 5.6 vCPU-hours."]}}